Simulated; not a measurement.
{"formula": "Bi2O2Se", "space_group": "I4/mmm", "property": "the gap in a hybrid made for molecules, with unscreened exchange at long range", "method": {"name": "a long-range corrected hybrid, starting from the crystal as relaxed in r²SCAN", "program": "dft", "settings": {"hybrid": "CAM-B3LYP"}, "run_in": "CAM-B3LYP", "as_run": ["The DFT code calculated the crystal as relaxed in r²SCAN, with no atom moved, in CAM-B3LYP, which has 19% exact exchange at short range and 65% at long range, with parameters fitted to molecules."], "in_general": "CAM-B3LYP (Yanai et al., 2004) and LC-ωPBE (Vydrov and Scuseria, 2006) lack a crystal's screening. Spin–orbit coupling and zero-point motion are left out. Allowing for those, in our tests CAM-B3LYP's gaps were 1 to 3 eV too wide in semiconductors and main-group oxides, and LC-ωPBE's 4 to 5, reaching 5 and 7 with partly filled d shells. CAM-B3LYP was within about 1 eV in alkali halides and alkaline-earth fluorides. The DFT code gives the levels and the moments. Our own scripts find the band edges, taking levels between the k-mesh's points from a like hybrid of shorter range.", "caveats": ["Spin–orbit coupling, which is left out, may narrow this gap. In our tests on 266 insulators with bismuth, pooled over methods from PBE and r²SCAN to hybrids and G₀W₀, it took 0.45 eV off the gap in the median, and up to 1.7."]}, "notes": ["The DFT code calculated the crystal as relaxed in r²SCAN, with no atom moved, in CAM-B3LYP, which has 19% exact exchange at short range and 65% at long range, with parameters fitted to molecules."], "values": {"band_gap_by_CAM-B3LYP_in_eV": 3.51}, "structure": {"cell": {"a": 3.893, "c": 12.287}, "sites": [["Bi", "4e", 0, 0, 0.3524], ["O", "4d", 0, 0.5, 0.25], ["Se", "2a", 0, 0, 0]], "relaxed_in": "r²SCAN", "starting_structure": "a calculated one from the Materials Project"}, "notes_on_the_results": {"notes": ["Band gap (CAM-B3LYP): 3.51 eV, indirect, from the zone-boundary point k = (0.5, 0, 0.5) to Γ. The least direct gap is 4.63 eV, at Γ. Spin–orbit coupling, which is left out, may narrow this gap. In our tests on 266 insulators with bismuth, pooled over methods from PBE and r²SCAN to hybrids and G₀W₀, it took 0.45 eV off the gap in the median, and up to 1.7. r²SCAN's own gap is 0.84 eV, and its least direct gap is 1.79 eV. Here k is in the reciprocal axes of the conventional cell."]}, "run_times": {"this_calculation": ["CAM-B3LYP single point (5 atoms, 147 k-points): 19 s on 16 vCPUs (AMD EPYC).", "The DFT code, double-range-separated hybrid single point with band energies (5 atoms, 147 k-points, bands at 4 k-points): 24 s on 16 vCPUs (AMD EPYC).", "Together these used 11 vCPU-minutes."]}}